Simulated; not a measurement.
{"formula": "La2Sc2Si2C", "space_group": "I4/mmm", "property": "relaxed structure and formation energy", "method": {"name": "r²SCAN", "program": "dft", "known_error": "On alloys and other crystals with few anions or none in our tests, it missed measured formation enthalpies by 0.05 eV per atom and volumes by 1.5% on average. Its competing phases and elements may have used one too. Put on one zero, their energies agreed within 0.13 meV per atom in nine of ten, but about one magnetic run in fifty ended in another state."}, "notes": ["A learned potential took the relaxation's first steps, and DFT finished it. No distortion of lower symmetry was looked for, except any that an order of spins or orbitals brings, so the crystal may be unstable against one.", "The hull is built from a list of measured and predicted phases of these elements, in the same method. Most of those were relaxed by a learned potential and then loosely by DFT, which in a few left the potential's cell as it was.", "In our tests the cohesive energies of 22 transition metals missed by 0.4 eV per atom on average, and a compound carries its elements' errors in proportion.", "The states at the Fermi level are averaged over about 0.1 eV.", "Our list of phases has no other structure of this formula, so none was compared."], "values": {"formation_energy_eV_per_atom": -0.846, "energy_above_hull_meV_per_atom": 0, "cohesive_energy_eV_per_atom": 5.54, "band_gap_eV": 0.0, "states_at_fermi_level_per_eV_per_atom": 0.08, "unenhanced_sommerfeld_coefficient_mJ_per_K2_per_mol_of_atoms": 0.2, "density_g_per_cm3": 4.52, "volume_Å3_per_atom": 22.88, "magnetic_order": "none", "dimensions_of_bonding": 3, "is_polar": false, "nearest_neighbours_Å": {"Sc–C": 2.24, "La–C": 2.62, "Sc–Si": 2.98}, "neighbours": {"La": "1 C at 2.62 Å, 5 Si (4 at 3.23 and 1 at 3.39 Å) and 4 Sc at 3.45 Å", "Sc": "2 C at 2.24 Å (180° apart), 4 Si at 2.98 Å, 4 Sc at 3.17 Å and 4 La at 3.45 Å", "Si": "4 Sc at 2.98 Å and 5 La (4 at 3.23 and 1 at 3.39 Å)", "C": "4 Sc at 2.24 Å and 2 La at 2.62 Å [CSc₄La₂ octahedron]"}, "shortest_distances_of_other_pairs_Å": {"Si–Si": 3.94}, "lowest_mixture_of_other_formulas": [{"formula": "La4Si3", "space_group": "I-43d", "share_of_atoms": 0.4, "formation_energy_eV_per_atom": -0.762, "structure_is_by_analogy": true}, {"formula": "Sc3SiC", "space_group": "Pm-3m", "share_of_atoms": 0.286, "formation_energy_eV_per_atom": -0.78, "structure_is_by_analogy": true}, {"formula": "Sc4C3", "space_group": "I-43d", "share_of_atoms": 0.2, "formation_energy_eV_per_atom": -0.641, "structure_is_from": "the Materials Project"}, {"formula": "LaSi", "space_group": "Cmcm", "share_of_atoms": 0.114, "formation_energy_eV_per_atom": -0.809, "structure_is_from": "the Materials Project"}], "energy_above_that_mixture_meV_per_atom": -97}, "structure": {"cell": {"a": 4.478, "c": 15.977}, "sites": [["La", "4e", 0, 0, 0.1642], ["Sc", "4c", 0, 0.5, 0], ["Si", "4e", 0, 0, 0.3766], ["C", "2a", 0, 0, 0]], "relaxed_in": "r²SCAN", "before_relaxation": {"source": "a guess, made by putting other elements into another crystal's structure, and relaxing or resizing it with learned potentials", "space_group": "I4/mmm", "cell": {"a": 4.47, "c": 15.824}, "sites": [["La", "4e", 0, 0, 0.1673], ["Sc", "4c", 0, 0.5, 0], ["Si", "4e", 0, 0, 0.3744], ["C", "2a", 0, 0, 0]]}}, "notes_on_the_results": {"notes": ["The formation energy is relative to double hcp La, hcp Sc (ferromagnetic in r²SCAN, unlike the real metal; the moments lower that metal by about 40 meV per Sc atom), diamond Si and graphite.", "The relaxed crystal is itself among the listed phases, one built by analogy with a form of La₂Sc₂Ge₂C.", "No lower state came from starting with parallel spins.", "It has no gap, as the valence and conduction bands overlap, by at least 0.35 eV."]}, "run_times": {"relaxation_and_ground_state": ["The learned potential PET-MAD, first guess at the structure, which DFT may not use (7 atoms): 17 s on 4 vCPUs (AMD EPYC).", "r²SCAN single point, 5 runs (7 atoms): from 8 s (75 k-points, spin-polarised) to 12 s (243 k-points, spin-polarised, light settings) on 4 vCPUs (AMD EPYC), summing to 46 s.", "r²SCAN relaxation (7 atoms, 243 k-points, 6 steps): 23 s on 4 vCPUs (AMD EPYC).", "r²SCAN single point with band energies, 2 runs (7 atoms, 400 k-points): 5 s (bands at 172 k-points) and 14 s (bands at 546 k-points) on 16 vCPUs (AMD EPYC).", "r²SCAN single point with band energies (7 atoms, 400 k-points, bands at 23 k-points): 15 s on 4 vCPUs (AMD EPYC).", "Together these used 12 vCPU-minutes."]}}